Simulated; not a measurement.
{"formula": "BaCaCdBi2", "space_group": "Cmc2_1", "property": "electric field gradients and quadrupole couplings", "method": {"name": "r²SCAN+rVV10", "program": "dft", "known_error": "In our tests on 74 crystals, 83 quadrupole couplings of various elements lay typically 10% from the measured ones, and within 25% four times in five, though small ones can be far off."}, "notes": ["The gradients are for atoms at rest. Vzz is the tensor's principal value of largest size. A coupling is the size of eQVzz/h, for the isotope's tabulated quadrupole moment Q (Stone, IAEA, INDC(NDS)-0833, 2021, and for Bi arXiv:2503.19488). A site's number counts its element's sites in the structure's order. The gradients are calculated with harder PAW data than usual, which can change the gradients at elements other than Bi by about a tenth.", "Spin–orbit coupling is left out, which can move the gradients at and beside Bi. In our tests it moved some heavy elements' by next to nothing, and Bi's in Bi₂Se₃ by over half.", "The remaining notes are on the crystal's structure and ground state.", "Without spin–orbit coupling, the gap in r²SCAN+rVV10 of a compound of Pb, Bi or Po can be far wider than the real one, as it is in PbTe and Bi₂Te₃.", "With spin–orbit coupling a gap in r²SCAN+rVV10 is usually too narrow, so it needn't be nearer the real one than the gap without."], "caution": "Some of these results are doubtful; see the notes after them.", "values": {"sites": {"Ba": {"Vzz_1e21_V_per_m2": -2.03, "asymmetry": 0.99, "isotope": "137Ba", "quadrupole_coupling_size_MHz": 11.6, "highest_NQR_line_MHz": 6.68}, "Ca": {"Vzz_1e21_V_per_m2": 1.04, "asymmetry": 0.09, "isotope": "43Ca", "quadrupole_coupling_size_MHz": 1.02, "highest_NQR_line_MHz": 0.219}, "Cd": {"Vzz_1e21_V_per_m2": 4.74, "asymmetry": 0.53}, "Bi1": {"Vzz_1e21_V_per_m2": -41.6, "asymmetry": 0.21, "Vzz_axis": "at 85° to its shortest bond (to Cd)", "isotope": "209Bi", "quadrupole_coupling_size_MHz": 424, "highest_NQR_line_MHz": 70.4}, "Bi2": {"Vzz_1e21_V_per_m2": 33.8, "asymmetry": 0.81, "Vzz_axis": "at 32° to its shortest bond (to Cd)", "isotope": "209Bi", "quadrupole_coupling_size_MHz": 345, "highest_NQR_line_MHz": 54.3}}}, "structure": {"cell": {"a": 4.834, "b": 18.937, "c": 7.513}, "sites": [["Ba", "4a", 0, 0.1981, 0], ["Ca", "4a", 0, 0.0186, 0.3079], ["Cd", "4a", 0, 0.406, 0.1375], ["Bi", "4a", 0, 0.1672, 0.516], ["Bi", "4a", 0, 0.4391, 0.5305]], "relaxed_in": "r²SCAN+rVV10", "starting_structure": "a calculated one, made by putting other elements into a structure from the Materials Project or the Crystallography Open Database and relaxing it with the learned potential PET-OMat"}, "ground_state": {"method": "r²SCAN+rVV10", "program": "dft", "energy_above_hull_meV_per_atom": 0, "magnetic_order": "none"}, "notes_on_the_results": {"notes": ["By Löwdin's projections, Bi1's p orbital along the axis of Vzz holds 1.46 electrons, and the two across it 1.36 each on average; Bi2's p orbital along the axis of Vzz holds 1.35 electrons, and the two across it 1.42 each on average. These counts move charge from anions to cations, so they compare only between sites with like neighbours, and to about 0.03 electron. In our tests an imbalance of under 0.2 electron followed the gradient poorly.", "Where the asymmetry is near 1, Vzz's sign and axis say little."]}, "run_times": {"this_property": ["r²SCAN+rVV10 single point with electric field gradients (10 atoms, 144 k-points, 800 eV cutoff): 3.4 min on 4 vCPUs (Intel Xeon).", "r²SCAN+rVV10 single point (10 atoms, 144 k-points): 89 s on 4 vCPUs (Intel Xeon).", "Together these used 20 vCPU-minutes."]}}